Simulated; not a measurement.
{"formula": "Y5GaS9", "space_group": "P-1", "property": "surface energy and band edges", "of": {"face": "(0 0 1)", "terminations": ["2 S, with Y at 0.59 Å beneath it as cut", "S, with S at 0.21 Å and Y at 0.46 Å beneath it as cut"]}, "method": {"name": "r²SCAN+rVV10 on a slab, with HSE06 for the band edges that are marked so", "program": "dft", "known_error": "In our tests on ten faces, ionisation energies were on average 0.4 eV off in HSE06 and 0.8 in r²SCAN, and up to 1.1 and 1.7 too low (MgO), and seven faces' affinities 0.3 and 0.4 eV off on average, and up to 0.9 and 1.2; the surface energy is untested."}, "notes": ["The band edges are the crystal's own, and leave out the face's states in the gap, which either side may hold.", "The cut breaks 6.3 Y–S (2.67 to 2.73 Å) and 1.3 Ga–S (2.32 Å) bonds per nm², for the two new faces together.", "The slab's two sides differ, so its energy and stress are their means, and any pair of numbers is in the order of the terminations.", "The slab is bare and stoichiometric. A learned potential (PET-OMat) chose its cut and starting positions, from which r²SCAN+rVV10 relaxed it, with its middle held. A reconstruction may have been missed.", "The remaining notes are on the crystal's structure and ground state.", "The gap in r²SCAN+rVV10 is typically 20 to 30% too narrow, by our tests."], "values": {"mean_surface_energy_J_per_m2": 0.66, "ionisation_energy_eV": [6.38, 6.0], "electron_affinity_eV": [4.14, 3.77], "ionisation_energy_hse06_eV": [6.74, 6.35], "electron_affinity_hse06_eV": [3.92, 3.53], "filled_surface_states_above_valence_top_eV": 0.31, "mean_tensile_surface_stress_averaged_over_directions_N_per_m": 0.3, "outer_atoms_move_out_from_slab_middle_A": [{"S": {"least": -0.15, "greatest": 0.26}}, {"S": -0.05}]}, "structure": {"cell": {"a": 7.938, "b": 10.174, "c": 10.308, "alpha": 106.14, "beta": 100.08, "gamma": 101.85}, "sites": [["Y", "2i", 0.0372, 0.1953, 0.4577], ["Y", "2i", 0.1359, 0.8557, 0.2214], ["Y", "2i", 0.2486, 0.4883, 0.0144], ["Y", "2i", 0.3118, 0.8191, 0.8756], ["Y", "2i", 0.3624, 0.1571, 0.7641], ["Ga", "2i", 0.379, 0.5963, 0.474], ["S", "2i", 0.0509, 0.6675, 0.9567], ["S", "2i", 0.0888, 0.9793, 0.813], ["S", "2i", 0.1406, 0.3228, 0.7382], ["S", "2i", 0.1927, 0.659, 0.606], ["S", "2i", 0.2279, 0.0036, 0.4929], ["S", "2i", 0.3323, 0.3528, 0.3995], ["S", "2i", 0.3484, 0.6772, 0.2839], ["S", "2i", 0.4171, 0.9919, 0.1534], ["S", "2i", 0.4812, 0.334, 0.0371]], "relaxed_in": "r²SCAN+rVV10", "starting_structure": "a guess, made by putting other elements into another crystal's structure, and relaxing or resizing it with learned potentials", "slab": {"atoms": 90, "thickness_A": 28.8, "surface_cell": {"a": 7.94, "b": 10.17, "gamma": 101.8}}}, "ground_state": {"method": "r²SCAN+rVV10", "program": "dft", "energy_above_hull_meV_per_atom": 30, "magnetic_order": "none"}, "run_times": {"this_property": ["The learned potential PET-OMat, first guess at the structure, which DFT may not use (30 atoms): 9 s on 4 vCPUs (Intel Xeon).", "The learned potential PET-OMat, screening and relaxations of candidate slabs, 4 runs: from 2.0 min (at most 128 atoms, 1 face) to 11 min (at most 200 atoms, 4 faces) on 16 vCPUs, summing to 25 min.", "r²SCAN+rVV10 relaxation in a fixed cell, 8 runs (cell with vacuum): from 23 s (60 atoms, 6 k-points, 5 steps) to 1.8 min (90 atoms, 6 k-points, 5 steps) on 16 vCPUs, summing to 7.1 min.", "r²SCAN+rVV10 single point, 19 runs: from 5 s (30 atoms, 18 k-points) to 3.4 min (60 atoms, 168 k-points) on 16 vCPUs, summing to 16 min.", "r²SCAN+rVV10 single point (180 atoms, 24 k-points, cell with vacuum): 15 min on 32 vCPUs (Intel Xeon).", "r²SCAN+rVV10 single point with band energies, 6 runs: from 4 s (30 atoms, 12 k-points, bands at 1 k-point) to 3.2 min (90 atoms, 6 k-points, bands at 17 k-points, cell with vacuum) on 16 vCPUs, summing to 9.6 min.", "HSE06 single point (30 atoms, 12 k-points): 38 s on 32 vCPUs (Intel Xeon).", "HSE06 single point, 4 runs (60 atoms, cell with vacuum): from 1.9 min (2 k-points) to 3.9 min (4 k-points) on 16 vCPUs (Intel Xeon), summing to 12 min.", "Together these used 27 vCPU-hours.", "These runs were for 5 cuts of its faces together."]}}